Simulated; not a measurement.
{"formula": "Ta3MnRu4", "space_group": "Pmmm", "property": "electric field gradients and quadrupole couplings", "method": {"name": "r²SCAN", "program": "dft", "known_error": "In our tests on 74 crystals, none a known magnet or with a U, 83 quadrupole couplings lay typically 10% from the measured ones, but small ones can be far off, and in four salts with nearly degenerate d orbitals Fe's Mössbauer splittings were mostly 1.6 to 3 times too large."}, "notes": ["The gradients are for atoms at rest. Vzz is the tensor's principal value of largest size. A coupling is the size of eQVzz/h, for the isotope's tabulated quadrupole moment Q (Stone, IAEA, INDC(NDS)-0833, 2021). A site's number counts its element's sites in the structure's order.", "Spin–orbit coupling is left out, which can move the gradients at and beside Ta. In our tests it moved some heavy elements' by next to nothing, and Bi's in Bi₂Se₃ by over half.", "The remaining notes are on the crystal's structure and ground state.", "r²SCAN can give a metal moments that are too large, or that the real one lacks, and can choose the wrong order."], "caution": "Some of these results are doubtful; see the notes after them.", "values": {"sites": {"Ta1": {"Vzz_1e21_V_per_m2": 7.36, "asymmetry": 0.27, "isotope": "181Ta", "quadrupole_coupling_size_MHz": 564, "highest_NQR_line_MHz": 120}, "Ta2": {"Vzz_1e21_V_per_m2": -2.9, "asymmetry": 0.29, "isotope": "181Ta", "quadrupole_coupling_size_MHz": 222, "highest_NQR_line_MHz": 47.2}, "Mn": {"Vzz_1e21_V_per_m2": -0.97, "asymmetry": 0.58, "Vzz_axis": "along b", "isotope": "55Mn", "quadrupole_coupling_size_MHz": 7.73, "highest_NQR_line_MHz": 2.19}, "Ru1": {"Vzz_1e21_V_per_m2": 3.27, "asymmetry": 0.86, "isotope": "101Ru", "quadrupole_coupling_size_MHz": 36.4, "highest_NQR_line_MHz": 9.86}, "Ru2": {"Vzz_1e21_V_per_m2": -5.24, "asymmetry": 0.57, "isotope": "101Ru", "quadrupole_coupling_size_MHz": 58.3, "highest_NQR_line_MHz": 16.6}, "Ru3": {"Vzz_1e21_V_per_m2": 2.0, "asymmetry": 0.68, "isotope": "101Ru", "quadrupole_coupling_size_MHz": 22.3, "highest_NQR_line_MHz": 6.21}}}, "structure": {"cell": {"a": 3.196, "b": 4.386, "c": 8.735}, "sites": [["Ta", "1a", 0, 0, 0], ["Ta", "2r", 0, 0.5, 0.2614], ["Mn", "1c", 0, 0, 0.5], ["Ru", "1f", 0.5, 0.5, 0], ["Ru", "1h", 0.5, 0.5, 0.5], ["Ru", "2s", 0.5, 0, 0.2455]], "relaxed_in": "r²SCAN", "starting_structure": "a calculated one from the Alexandria database"}, "ground_state": {"method": "r²SCAN", "program": "dft", "energy_above_hull_meV_per_atom": 5, "magnetic_order": "ferrimagnetic", "kind_of_order_is_decided_in_this_method": false}, "notes_on_the_results": {"notes": ["By Löwdin's projections, Mn's d orbitals hold 5.49 electrons, and dxy + dx²−y² − (dxz + dyz)/2 − dz² is 0.00, with z along the axis of Vzz. These counts move charge from anions to cations, so they compare only between sites with like neighbours, and to about 0.03 electron. A positive imbalance makes Vzz more positive, but uneven p orbitals, which aren't counted, often outweigh it.", "At Ta1, Ta2, Ru1, Ru2 and Ru3, a coarser mesh of k-points may change the gradient by up to a quarter, or by 0.04 × 10²¹ V/m² where it is small.", "The gradients are those of the magnetic state, whose order, uneven filling of the orbitals or slight distortion can give a site a gradient or an asymmetry that the structure's symmetry forbids. Where it makes a site's atoms differ, the largest is given. Vzz runs from −2.90 to −2.68 at Ta2 and from +1.94 to +2.00 at Ru3. An NQR line leaves out the hyperfine field of that order, which would split it.", "Where the asymmetry is near 1, Vzz's sign and axis say little."]}, "run_times": {"this_property": ["r²SCAN single point with electric field gradients, 2 runs (16 atoms, spin-polarised): 58 s (352 k-points) and 1.9 min (768 k-points) on 16 vCPUs (AMD EPYC).", "r²SCAN single point (16 atoms, 352 k-points, spin-polarised): 68 s on 16 vCPUs (AMD EPYC).", "Together these used 65 vCPU-minutes."]}}